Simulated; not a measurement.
{"formula": "C2H6ClN5", "space_group": "P2_12_12_1", "property": "spin–orbit splittings at the band edges", "method": {"name": "r²SCAN with spin–orbit coupling", "program": "dft", "known_error": "In our tests on 11 semiconductors with no atom heavier than tellurium, r²SCAN's split-off energies were typically 5% under the measured ones (in Carrier and Wei, arXiv:cond-mat/0403409), while its gaps are usually too narrow, and its spin splittings have had only one test against measurement (Sakano et al., arXiv:1205.3005)."}, "notes": ["The bands, and so the gap, were made self-consistent with spin–orbit coupling, with no atom moved.", "Coordinates of k are in the reciprocal axes of the conventional cell.", "The remaining notes are on the crystal's structure and ground state.", "In a crystal of molecules, the gap in r²SCAN+rVV10 was typically 35 to 45% narrower than by G₀W₀ in our tests."], "values": {"r²SCAN_gap_without_the_coupling_eV": 4.65, "r²SCAN_gap_with_the_coupling_eV": 4.63, "valence_top_at": "near k = (0.17, 0, 0)", "conduction_bottom_at": "zone-boundary point k = (0.5, 0, 0)", "valence_spin_splitting_meV": 31, "conduction_spin_splitting_meV": 0}, "structure": {"cell": {"a": 5.485, "b": 6.773, "c": 15.882}, "sites": [["C", "4a", 0.0391, 0.1955, 0.1393], ["C", "4a", 0.1522, 0.9692, 0.3883], ["H", "4a", 0.1373, 0.458, 0.9822], ["H", "4a", 0.1687, 0.0742, 0.1382], ["H", "4a", 0.1252, 0.516, 0.7917], ["H", "4a", 0.1736, 0.3602, 0.7115], ["H", "4a", 0.1938, 0.1102, 0.4166], ["H", "4a", 0.1679, 0.4893, 0.5563], ["N", "4a", 0.0479, 0.3591, 0.0924], ["N", "4a", 0.1633, 0.7087, 0.3161], ["N", "4a", 0.2121, 0.1216, 0.8326], ["N", "4a", 0.2286, 0.3975, 0.0324], ["N", "4a", 0.2459, 0.5663, 0.2606], ["Cl", "4a", 0.0721, 0.1708, 0.6]], "relaxed_in": "r²SCAN+rVV10", "starting_structure": "a measured one from the Crystallography Open Database"}, "ground_state": {"method": "r²SCAN+rVV10", "program": "dft", "energy_above_hull_meV_per_atom": 335, "magnetic_order": "none"}, "notes_on_the_results": {"notes": ["Without the coupling, neither edge is a threefold level that lies clear of the other bands, so no split-off energy is given.", "Spins at the valence edge: the band's two branches lie 31 meV apart. The edge lies 0.191 Å⁻¹ from Γ, where time reversal makes them meet, and 17 meV higher than the band there. The mean of the two branches is higher at the edge too, and without the coupling the edge already lies 0.21 Å⁻¹ from Γ. So it has been moved by something besides the splitting, and no linear coefficient describes it. Close to Γ the band's branches part by 2αk, with α of 0.13 eV Å along [1 0 0] and next to nothing across it, which doesn't count as the edge's.", "Spins at the conduction edge: the band's two branches lie within 1 meV of each other. At the zone-boundary point k = (0.5, 0, 0) the level is fourfold, or nearly, so no one linear coefficient describes it.", "The remaining notes are on the crystal's structure and ground state.", "Its volume ends 5% smaller than in the measured structure from which it began. The calculation leaves out thermal and zero-point expansion."]}, "run_times": {"this_property": ["r²SCAN single point (56 atoms, 18 k-points): 20 s on 4 vCPUs (AMD EPYC).", "r²SCAN single point (56 atoms, 72 k-points): 24 s on 16 vCPUs (Intel Xeon).", "r²SCAN single point with band energies, 3 runs (56 atoms, 18 k-points): from 17 s (bands at 17 k-points) to 40 s (bands at 49 k-points) on 16 vCPUs (Intel Xeon), summing to 89 s.", "r²SCAN+SOC single point with band energies (56 atoms, 18 k-points, with a search for the band edges over many further k-points): 6.0 min on 16 vCPUs (Intel Xeon).", "Together these used 2.1 vCPU-hours."]}}